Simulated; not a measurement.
{"formula": "Sr9Cu2Zn4O14", "space_group": "C2/m", "property": "point defect", "of": {"defect": "Cu vacancy"}, "method": {"name": "r²SCAN supercell at one k-point, searched from several starting structures in PBEsol, corrected for its size, and set against HSE06's band edges", "program": "VASP 6.6.1, with our DFT code for the band edges and the permittivity, and pydefect 0.10.1 for the correction", "known_error": "This sort of defect wasn't checked systematically, but donors' levels deeper than 0.1 eV were 0.4 eV from measured ones on average, and anion vacancies' 0.6 eV, and localised holes were up to 0.8 eV too deep; formation energies were 0.5 eV off for Schottky and Frenkel pairs, nearly all in halides, and a like calculation of neutral oxygen vacancies was 0.8 eV off."}, "notes": ["Charges from +1 to −1 were calculated, in a supercell of 87 atoms whose images lie 10.8 Å apart. There, at one mean-value k-point, away from Γ, VASP relaxed eight defect structures with PBEsol, and then, with r²SCAN, the best at each charge that the defect held. A relaxation stops, often at its first step in the second functional, once it is predicted to gain under 4 meV more in the first or 8 meV in the second, and that gain is counted. One that runs out of steps may have up to 50 meV left. The size correction (after Kumagai and Oba) uses a static permittivity of 12.0 to 13.2 by axis.", "The remaining notes are on the crystal's structure and ground state.", "r²SCAN binds monovalent Cu in oxides too weakly against divalent Cu and the metal, by about 0.1 eV for each Cu atom in our test against measurement. So it makes Cu₂O unstable against CuO and Cu, though the real one is stable.", "r²SCAN puts Cu's and Ag's filled d levels too high, so such a compound's gap is typically 0.8 to 1.5 eV too narrow, and can close."], "caution": "Some of these results are doubtful; see the notes after them.", "structure": {"cell": {"a": 22.109, "b": 3.614, "c": 11.298, "beta": 98.62}, "sites": [["Sr", "2a", 0, 0, 0], ["Sr", "4i", 0.0096, 0, 0.3087], ["Sr", "4i", 0.1866, 0, 0.3977], ["Sr", "4i", 0.1862, 0, 0.7251], ["Sr", "4i", 0.1934, 0, 0.0703], ["Cu", "4i", 0.3933, 0, 0.1238], ["Zn", "4i", 0.3899, 0, 0.7972], ["Zn", "4i", 0.3975, 0, 0.4616], ["O", "4i", 0.0811, 0, 0.5906], ["O", "4i", 0.0936, 0, 0.1437], ["O", "4i", 0.2974, 0, 0.7689], ["O", "4i", 0.3033, 0, 0.4297], ["O", "4i", 0.3095, 0, 0.0986], ["O", "4i", 0.4114, 0, 0.6355], ["O", "4i", 0.4748, 0, 0.1497]], "relaxed_in": "r²SCAN", "starting_structure": "a measured one from the Crystallography Open Database"}, "values": {"host_band_gap_eV": 3.63, "stable_charges": [1, 0, -1], "transition_levels": [{"charges": "+1/0", "above_valence_band_eV": 0.8, "below_conduction_band_eV": 2.83}, {"charges": "0/-1", "above_valence_band_eV": 0.91, "below_conduction_band_eV": 2.72, "kind": "hole localised at the defect"}], "formation_energy_with_fermi_level_at_valence_band_top_eV": {"+1": 1.34, "0": 2.14, "-1": 3.06}, "formation_energy_with_fermi_level_in_mid_gap_eV": 1.24, "growth_for_these_energies": {"favours_the_defect": "most", "chemical_potentials_from_elements_at_0_K_eV": {"Cu": 0.0}, "in_equilibrium_with": ["elemental Cu"]}, "unpaired_electrons": {"+1": 0, "0": 1, "-1": 0}, "capture_of_a_carrier": {"charge_before": 0, "captures": "electron", "zero_phonon_line_eV": 2.72, "relaxation_energy_eV": 0.8, "mean_phonon_energy_meV": 42, "huang_rhys_factor": 19.2, "classical_barrier_to_nonradiative_capture_eV": 1.14, "emission_peak_if_radiative_eV": 1.91, "emission_width_at_300_K_eV": 0.53}}, "ground_state": {"method": "r²SCAN", "program": "our DFT code", "energy_above_hull_meV_per_atom": 2, "magnetic_order": "none"}, "notes_on_the_results": {"notes": ["Aligned by the mean electrostatic potential, HSE06's valence-band top lies 1.03 eV below r²SCAN's, and its conduction-band bottom 0.26 eV above r²SCAN's, whose gap is 2.34 eV with the supercell's settings. Unless it is said below, a deep level stays put while those edges move, so its depth changes by that edge's shift.", "At the level (0/−1) the hole is localised on a single O (one with 4 Sr and 1 Zn neighbours). Its energy is taken from the orbital that it empties, in the distorted cell with that orbital filled, since r²SCAN would spread it out, and moves with the valence-band top from r²SCAN to HSE06.", "At a charge of −1, its 2 nearest O (at first 1.78 to 1.83 Å away) move by 0.1 to 0.5 Å outwards. At a charge of +1, one O atom nearby moves 2.5 Å, into the empty site, and then has 1 O at 1.49 Å. At a charge of 0 the defect has the localised hole. 70% of its orbital is on one O, with 7% on one Zn nearby. The O's bond to Zn, of 2.16 Å, lengthens by 0.29 Å, and its 4 bonds to Sr, of 2.48 Å, lengthen by 0.09 Å.", "These energies put the crystal 2 meV per atom above its competing phases of other formulas, which is within the functional's error, so it is taken as level with them, which narrows the chemical potentials' range or fixes them.", "At a charge of 0 the defect can capture an electron from the conduction-band bottom, which frees 2.72 eV. The atoms then move, by 2.8 amu^½ Å in mass-weighted distance, and give 0.80 eV to phonons, so the emission peaks at 1.91 eV. Of that relaxation, 0.31 eV is the correction for the cell's size, mostly for the ions' polarisation beyond it. The motion and its forces are only those within the cell. By the forces that set off that motion, the phonons' mean energy is 42 meV, and so the Huang–Rhys factor is 19. That makes the band 0.43 eV wide at half its height in the cold, and 0.53 eV at 300 K. The two states' parabolas cross 1.1 eV up, which is the classical barrier to capture without light. Any error in HSE06's gap passes into these energies. Stiff modes rule the phonons' mean energy, so the Huang–Rhys factor is a lower bound. In our tests in GaN, this method's emission peaks were 0.15 to 0.9 eV too low.", "By this method a hole also traps itself in the perfect crystal, by 0.60 eV, so no more than the rest of its depth binds it to the defect.", "O₂ is taken as no richer than at 1000 K and 1 bar, and all else is at 0 K. With the Fermi level less than 0.58 eV below the conduction-band bottom its energy is below zero, so it would form until it had pushed the Fermi level back.", "The charge 0 is stable by only 0.05 eV, which is within this method's error, so it may not be stable at all. Only the nearest neighbours are listed, so longer bonds may be left out. HSE06 often makes so wide a gap too narrow, by a few tenths of an eV or, in the widest, by over 2 eV, so levels may lie further from one edge or both than is given, and one just inside the true gap may be missed. The edges' error also passes into the formation energies of charged states, and of those with a shallow or localised carrier."]}, "run_times": {"this_property": ["Our DFT code, r²SCAN single point (29 atoms, 40 k-points): 28 s on 4 vCPUs (AMD EPYC).", "Our DFT code, HSE06 single point with band energies (29 atoms, 40 k-points, bands at 2 k-points): 4.3 min on 32 vCPUs (AMD EPYC).", "Our DFT code, r²SCAN single point with band energies (29 atoms, 60 k-points, bands at 4 k-points): 11 s on 16 vCPUs (AMD EPYC).", "Our DFT code, r²SCAN DFPT Γ-point phonons, permittivity and Born charges with their ground state (29 atoms, 40 k-points, further k-points of its own for the field's response): 3.1 min on 16 vCPUs (AMD EPYC).", "pydefect, finite-size charge corrections, 13 runs: 2 to 5 s each on 4 vCPUs (AMD EPYC), summing to 35 s.", "Its runs, timed or not, include those on the perfect crystal, and any on an element, but not those behind its hull of competing phases."]}}